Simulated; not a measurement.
{"material": "amorphous Al₀.₆B₀.₄O₁.₅ on Si", "family": "amorphous insulators on silicon, germanium and other cubic channels", "design": {"channel": "Si", "host": "Al", "guest": "B", "share": 0.4, "nitrogen": 0}, "what": "one cell of amorphous Al₀.₆B₀.₄O₁.₅", "formula": "Al30B20O75", "method": "Quenched from the melt with the learned potential PET-MAD, which also gave the vibrations, and relaxed with its cell in r²SCAN (our DFT code). The gap with vibrations is from one snapshot, so its difference from the gap at rest is noisy. A gap is at Γ. It passes over one filled level for every 20 anions, and up to as many empty ones that are spread over fewer than ten atoms. The optical permittivity is from r²SCAN in VASP.", "check_against_measurements": {"summary": "This method failed its check, against internal photoemission from one group on 12 channels and photoemission from seven groups on silicon. Between channels, a change in the insulator's conduction edge over the channel's valence edge was 0.68 eV off (root mean square), where 0.5 was allowed and predicting no change gives 0.70. A change of insulator was 0.69 eV off for electrons, against 0.64, and 0.87 for holes, against 0.92. Without silica, both were about twice as far off as predicting no change. Against internal photoemission, the conduction edges of insulators other than silica lay 0.5 eV too low on silicon, on average, and 0.5 eV too high on germanium. Barriers for holes were 0.7 eV too high on average, and Al₂O₃'s and HfO₂'s on silicon 0.9 to 2.3 eV too high. Nine of the alloy channels weren't compared, SiGe among them. The channel's gap, which the barrier for electrons subtracts, is unchecked, as are the density, the permittivity and the bonds.", "properties": {}}, "caveats": ["By our own rule, a cell is partly crystallised if its cations' strongest Bragg peak is over half a perfect crystal's. Glassy ones have 0.15 to 0.4 of it, and some lie between.", "The hybrid's gaps of these glasses can miss those of real films by about 2 eV either way. Silica's is 9.9 eV against a measured 8.9 (Afanas'ev and Stesmans, 2000)."], "quench_ps": 13.8, "partly_crystallised": false, "density_g_cm3": 2.278, "optical_permittivity_zz": 2.313, "gap_ev": {"r2scan": 4.48, "hse06": 5.629, "dielectric_dependent_pbe0": 8.232, "dielectric_dependent_pbe0_with_vibrations": 8.185}, "cations": {"Al": {"anions_around": 4.233, "median_bond_angstrom": 1.794}, "B": {"anions_around": 3.05, "median_bond_angstrom": 1.366}}, "largest_force_left_ev_angstrom": 0.029, "structure_from_learned_potential": {"lattice_angstrom": [[11.785, 0.0, 0.0], [0.0, 11.785, 0.0], [0.0, 0.0, 11.785]], "sites_fractional": [["O", 0.9578, 0.6877, 0.1966], ["O", 0.3802, 0.454, 0.0753], ["B", 0.9832, 0.2265, 0.6186], ["O", 0.0701, 0.2814, 0.5759], ["Al", 0.868, 0.2173, 0.1696], ["O", 0.524, 0.0464, 0.0958], ["O", 0.9009, 0.7675, 0.5404], ["Al", 0.6198, 0.6811, 0.144], ["Al", 0.8726, 0.0818, 0.9228], ["O", 0.6998, 0.6557, 0.789], ["O", 0.7401, 0.4659, 0.7898], ["O", 0.982, 0.9072, 0.6379], ["B", 0.629, 0.9677, 0.6199], ["Al", 0.9202, 0.9082, 0.4759], ["O", 0.5484, 0.2614, 0.8116], ["Al", 0.5306, 0.9312, 0.199], ["O", 0.662, 0.1453, 0.3749], ["B", 0.5134, 0.8095, 0.5459], ["O", 0.1825, 0.6376, 0.6497], ["Al", 0.1894, 0.0242, 0.0196], ["O", 0.0317, 0.2533, 0.2098], ["O", 0.5438, 0.7374, 0.6272], ["O", 0.19, 0.0078, 0.7074], ["Al", 0.6262, 0.2584, 0.2717], ["O", 0.8339, 0.8774, 0.3521], ["O", 0.1326, 0.6084, 0.3438], ["Al", 0.6002, 0.3951, 0.804], ["O", 0.2939, 0.1274, 0.5845], ["O", 0.6605, 0.0802, 0.6096], ["O", 0.6736, 0.9781, 0.2232], ["O", 0.9802, 0.1196, 0.6638], ["Al", 0.8205, 0.1035, 0.6385], ["Al", 0.6723, 0.0133, 0.835], ["O", 0.1856, 0.9743, 0.5106], ["O", 0.7102, 0.2045, 0.1561], ["O", 0.3921, 0.644, 0.9807], ["Al", 0.6765, 0.0689, 0.1009], ["B", 0.1237, 0.4362, 0.8573], ["O", 0.7358, 0.0168, 0.9742], ["O", 0.4412, 0.1787, 0.9661], ["Al", 0.609, 0.7711, 0.7525], ["O", 0.5429, 0.5549, 0.1735], ["B", 0.7355, 0.5624, 0.7205], ["B", 0.0236, 0.8618, 0.0413], ["O", 0.436, 0.7782, 0.4673], ["O", 0.9729, 0.716, 0.7229], ["B", 0.7927, 0.3237, 0.5404], ["O", 0.1393, 0.319, 0.8609], ["B", 0.3534, 0.196, 0.5147], ["O", 0.3379, 0.7499, 0.2994], ["Al", 0.8609, 0.6193, 0.5136], ["O", 0.3473, 0.494, 0.312], ["Al", 0.0944, 0.5101, 0.4488], ["Al", 0.0475, 0.0038, 0.7422], ["O", 0.5375, 0.4815, 0.7075], ["O", 0.0522, 0.476, 0.7764], ["O", 0.8359, 0.0317, 0.4991], ["O", 0.97, 0.9119, 0.1345], ["O", 0.8989, 0.1768, 0.0312], ["O", 0.0761, 0.3774, 0.3702], ["O", 0.8242, 0.5763, 0.0023], ["Al", 0.876, 0.6943, 0.0664], ["Al", 0.4902, 0.7578, 0.9793], ["O", 0.4642, 0.1959, 0.5041], ["O", 0.1328, 0.8903, 0.0145], ["O", 0.5615, 0.9199, 0.5413], ["Al", 0.0485, 0.5926, 0.691], ["B", 0.4274, 0.0839, 0.033], ["O", 0.754, 0.7333, 0.1653], ["O", 0.6737, 0.9103, 0.7144], ["O", 0.9639, 0.7791, 0.9873], ["B", 0.1228, 0.0197, 0.4267], ["B", 0.8029, 0.3789, 0.3482], ["O", 0.5939, 0.4553, 0.9411], ["Al", 0.2716, 0.6242, 0.283], ["Al", 0.8437, 0.7409, 0.2857], ["Al", 0.0691, 0.5942, 0.2049], ["O", 0.6945, 0.3787, 0.3224], ["O", 0.161, 0.2703, 0.0571], ["O", 0.8649, 0.2565, 0.611], ["O", 0.845, 0.3865, 0.4583], ["B", 0.2608, 0.5671, 0.6127], ["O", 0.4523, 0.9148, 0.3189], ["O", 0.3342, 0.0231, 0.052], ["Al", 0.3478, 0.4233, 0.4442], ["B", 0.2256, 0.0355, 0.6045], ["O", 0.1238, 0.1279, 0.3896], ["Al", 0.4984, 0.5349, 0.0208], ["B", 0.012, 0.368, 0.2544], ["O", 0.2082, 0.6145, 0.1447], ["O", 0.5261, 0.8027, 0.1215], ["O", 0.7902, 0.0966, 0.787], ["B", 0.9547, 0.7933, 0.6442], ["O", 0.2891, 0.2823, 0.4556], ["O", 0.1693, 0.1283, 0.9159], ["O", 0.9945, 0.5542, 0.5479], ["O", 0.8818, 0.3475, 0.2652], ["O", 0.1152, 0.0889, 0.1466], ["O", 0.1823, 0.5072, 0.9263], ["O", 0.6834, 0.3016, 0.5553], ["O", 0.5364, 0.8292, 0.8645], ["Al", 0.4467, 0.4387, 0.2104], ["Al", 0.0042, 0.0125, 0.2326], ["Al", 0.7663, 0.025, 0.3422], ["O", 0.7681, 0.5714, 0.6146], ["B", 0.1597, 0.2388, 0.9408], ["O", 0.3635, 0.5564, 0.6597], ["O", 0.5386, 0.0647, 0.8374], ["O", 0.6057, 0.654, 0.9955], ["O", 0.4649, 0.4459, 0.5237], ["O", 0.9796, 0.001, 0.869], ["O", 0.2317, 0.4942, 0.5165], ["O", 0.8221, 0.6292, 0.3759], ["Al", 0.1368, 0.2612, 0.4469], ["Al", 0.6072, 0.1835, 0.5103], ["O", 0.8801, 0.0938, 0.2625], ["O", 0.0332, 0.4568, 0.1854], ["Al", 0.2747, 0.5538, 0.0244], ["B", 0.4073, 0.8174, 0.3606], ["Al", 0.709, 0.5606, 0.9192], ["B", 0.5089, 0.1711, 0.8694], ["B", 0.1071, 0.2066, 0.1344], ["B", 0.4584, 0.4938, 0.6281], ["O", 0.4906, 0.3074, 0.2513], ["O", 0.0402, 0.9507, 0.3758]]}, "structure_after_r2scan": {"lattice_angstrom": [[11.89, -0.131, 0.178], [-0.131, 11.648, -0.041], [0.178, -0.041, 11.718]], "sites_fractional": [["O", 0.9698, 0.6876, 0.1796], ["O", 0.386, 0.4553, 0.0722], ["B", 0.9725, 0.2243, 0.6169], ["O", 0.06, 0.2828, 0.5753], ["Al", 0.8681, 0.2187, 0.1707], ["O", 0.5257, 0.0426, 0.1068], ["O", 0.8992, 0.7614, 0.5367], ["Al", 0.6307, 0.6755, 0.1451], ["Al", 0.8654, 0.0773, 0.9241], ["O", 0.699, 0.6527, 0.7786], ["O", 0.7351, 0.4615, 0.7706], ["O", 0.9726, 0.905, 0.637], ["B", 0.6163, 0.9717, 0.6232], ["Al", 0.9155, 0.9037, 0.4726], ["O", 0.5453, 0.2544, 0.8032], ["Al", 0.534, 0.9275, 0.2107], ["O", 0.6634, 0.1509, 0.3816], ["B", 0.4862, 0.8164, 0.5661], ["O", 0.1754, 0.6497, 0.6476], ["Al", 0.1974, 0.025, 0.0168], ["O", 0.0317, 0.2524, 0.2098], ["O", 0.5176, 0.7427, 0.6461], ["O", 0.1802, 0.0072, 0.7018], ["Al", 0.6274, 0.2625, 0.2773], ["O", 0.8348, 0.8707, 0.3483], ["O", 0.1329, 0.6119, 0.3403], ["Al", 0.5948, 0.3912, 0.7958], ["O", 0.2939, 0.1219, 0.5777], ["O", 0.6533, 0.0836, 0.6104], ["O", 0.6742, 0.9777, 0.2324], ["O", 0.9699, 0.117, 0.6623], ["Al", 0.8103, 0.0949, 0.6427], ["Al", 0.6632, 0.9865, 0.8478], ["O", 0.1804, 0.9703, 0.5037], ["O", 0.7116, 0.2065, 0.1615], ["O", 0.4097, 0.6487, 0.9772], ["Al", 0.678, 0.0685, 0.1091], ["B", 0.1346, 0.4408, 0.856], ["O", 0.7323, 0.009, 0.983], ["O", 0.4548, 0.1754, 0.9735], ["Al", 0.6155, 0.7704, 0.7464], ["O", 0.5492, 0.5499, 0.1712], ["B", 0.7284, 0.56, 0.7044], ["B", 0.0225, 0.8663, 0.0316], ["O", 0.4114, 0.7822, 0.4867], ["O", 0.9602, 0.7125, 0.7228], ["B", 0.7871, 0.325, 0.5454], ["O", 0.1517, 0.3228, 0.8579], ["B", 0.3511, 0.2003, 0.514], ["O", 0.3425, 0.749, 0.305], ["Al", 0.8644, 0.6108, 0.5062], ["O", 0.3485, 0.494, 0.3115], ["Al", 0.0944, 0.5143, 0.448], ["Al", 0.0389, 0.0034, 0.7391], ["O", 0.52, 0.4855, 0.7196], ["O", 0.0593, 0.4795, 0.7808], ["O", 0.8279, 0.0244, 0.4994], ["O", 0.9678, 0.9142, 0.1278], ["O", 0.8945, 0.1759, 0.0312], ["O", 0.077, 0.3796, 0.3698], ["O", 0.8337, 0.5712, 0.9831], ["Al", 0.8845, 0.6881, 0.0537], ["Al", 0.5131, 0.7605, 0.9838], ["O", 0.4617, 0.2084, 0.5035], ["O", 0.1337, 0.8922, 0.008], ["O", 0.5317, 0.929, 0.5606], ["Al", 0.0449, 0.595, 0.6941], ["B", 0.4341, 0.0803, 0.0409], ["O", 0.7662, 0.7224, 0.1609], ["O", 0.6759, 0.9062, 0.6993], ["O", 0.9623, 0.7849, 0.9736], ["B", 0.1196, 0.0192, 0.4229], ["B", 0.8045, 0.3831, 0.351], ["O", 0.6008, 0.4504, 0.9359], ["Al", 0.2741, 0.6237, 0.2828], ["Al", 0.8575, 0.7362, 0.2767], ["Al", 0.0776, 0.5952, 0.1985], ["O", 0.6974, 0.3849, 0.3255], ["O", 0.1619, 0.2767, 0.0552], ["O", 0.8548, 0.2515, 0.6109], ["O", 0.8434, 0.3878, 0.4626], ["B", 0.253, 0.5757, 0.6154], ["O", 0.4577, 0.9129, 0.3344], ["O", 0.339, 0.0189, 0.055], ["Al", 0.3469, 0.4303, 0.4483], ["B", 0.2201, 0.0325, 0.5982], ["O", 0.1242, 0.1296, 0.3899], ["Al", 0.5081, 0.533, 0.0174], ["B", 0.0142, 0.3686, 0.2546], ["O", 0.2194, 0.616, 0.1426], ["O", 0.5394, 0.7985, 0.1292], ["O", 0.7817, 0.0788, 0.7919], ["B", 0.9466, 0.7894, 0.6424], ["O", 0.2858, 0.2877, 0.4608], ["O", 0.1885, 0.1322, 0.915], ["O", 0.9933, 0.5509, 0.5515], ["O", 0.8842, 0.3499, 0.2676], ["O", 0.1176, 0.0904, 0.1427], ["O", 0.1952, 0.5143, 0.9221], ["O", 0.6771, 0.3105, 0.5639], ["O", 0.5805, 0.8399, 0.877], ["Al", 0.4478, 0.4365, 0.2085], ["Al", 0.0017, 0.014, 0.2283], ["Al", 0.766, 0.0255, 0.3475], ["O", 0.7532, 0.5736, 0.5957], ["B", 0.1705, 0.2427, 0.9386], ["O", 0.3479, 0.5582, 0.6712], ["O", 0.5388, 0.0555, 0.8373], ["O", 0.6196, 0.6518, 0.9943], ["O", 0.4586, 0.4604, 0.5298], ["O", 0.9797, 0.0065, 0.8717], ["O", 0.2291, 0.5035, 0.5155], ["O", 0.8476, 0.6181, 0.364], ["Al", 0.1344, 0.2641, 0.448], ["Al", 0.602, 0.19, 0.5164], ["O", 0.8791, 0.0943, 0.2639], ["O", 0.0394, 0.4563, 0.183], ["Al", 0.2876, 0.5583, 0.0198], ["B", 0.4023, 0.8177, 0.3748], ["Al", 0.7161, 0.5553, 0.9078], ["B", 0.5128, 0.1642, 0.8687], ["B", 0.1085, 0.2088, 0.1322], ["B", 0.4452, 0.5008, 0.6383], ["O", 0.4937, 0.3075, 0.2523], ["O", 0.0361, 0.9513, 0.3711]]}, "run_times": ["r²SCAN and HSE06 on the channel's crystal in our DFT code (8 atoms): 26 s on 16 vCPUs (Intel Xeon).", "melt, quench and vibrations of the glass with PET-MAD, 6 runs (125 atoms): 1,230 to 2,895 s each on 4 vCPUs (AMD EPYC, Intel Xeon).", "r²SCAN relaxation of the glass in our DFT code, 6 runs (125 atoms): 151 to 278 s each on 16 vCPUs (AMD EPYC).", "levels of the glass in our DFT code, once with HSE06 and twice with dielectric-dependent PBE0, 6 runs (125 atoms): 172 to 465 s each on 16 vCPUs (AMD EPYC, Intel Xeon).", "melt and quench of the insulator on the channel with PET-MAD, 10 runs (244 atoms): 619 to 1,450 s each on 16 vCPUs (AMD EPYC, Intel Xeon).", "r²SCAN relaxation of the stack in our DFT code, 10 runs (244 atoms): 80 to 220 s each on 16 vCPUs (AMD EPYC, Intel Xeon)."]}